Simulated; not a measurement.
{"formula": "TmCo5P3", "space_group": "Pnma", "property": "magnetic ground state among collinear orders", "method": {"name": "r²SCAN", "program": "our DFT code", "known_error": "On metals of V to Ni other than oxides and halides in our tests, it told rightly whether a magnet has a net moment or is an antiferromagnet in 82 of 96, made strong magnets' net moments 14% too large on average, and gave moments to 13 of 22 that have no magnetic order. Its competing phases and elements may have used any of our builds. Put on one zero, their energies agreed within 0.13 meV per atom in nine of ten, but about one magnetic run in fifty ended in another state."}, "notes": ["The moments are spins alone, and a site's is that within a sphere whose radius is about 0.4 of its atom's shortest bond.", "A label such as Co1 counts that element's sites, in the structure's order.", "Tm is calculated as trivalent, with its 4f electrons held in the core, so their moment and levels are left out. Its PAW file is pslibrary's, regenerated with an added f projector that was set by agreement with VASP.", "Plain r²SCAN's moments in the antiferromagnetic metals that we tested were about right where the measured ones are large, but 1 to 2 μB too high where those are about 2 μB or less. Plain r²SCAN also gives moments, small or large, to many metals that have no magnetic order."], "caution": "Some of these results are doubtful; see the notes after them.", "values": {"magnetic_order_without_4f_moments": "antiferromagnetic", "kind_of_order_is_decided_in_this_method": false, "net_moment_without_4f_moments_μB_per_formula_unit": 0.0, "site_moments_without_4f_moments_μB": {"Co1": [0.63, -0.63], "Co2": [0.15, -0.15], "Co3": [0.26, -0.26], "Co4": [0.55, -0.55], "Co5": [1.39, -1.39]}, "list_of_orders": [{"order": "spins opposed in all of the Co3–Co3 pairs at 2.48 Å, half of the Co4–Co4 pairs at 2.65 Å and half of the Co1–Co4 pairs at 4.06 Å (0.2 to 1.4 μB on only 3/4 of the Co)", "energy_meV_per_magnetic_atom": -3.2}, {"order": "spins opposed in none of the Co4–Co4 pairs at 2.65 Å and all of the Co1–Co4 pairs at 4.06 Å (0.4 to 1.3 μB on only 3/5 of the Co)", "energy_meV_per_magnetic_atom": -1.7}, {"order": "spins opposed in all of the Co3–Co3 pairs at 2.48 Å, all of the Co4–Co4 pairs at 2.65 Å and none of the Co1–Co4 pairs at 4.06 Å (0.3 to 1.4 μB on only 4/5 of the Co)", "energy_meV_per_magnetic_atom": -0.4}, {"order": "parallel spins (0.4 to 1.3 μB on only 3/5 of the Co)", "energy_meV_per_magnetic_atom": 0}]}, "structure": {"cell": {"a": 11.606, "b": 3.628, "c": 10.138}, "sites": [["Tm", "4c", 0.2021, 0.25, 0.0814], ["Co", "4c", 0.1758, 0.25, 0.779], ["Co", "4c", 0.1982, 0.25, 0.3829], ["Co", "4c", 0.4322, 0.25, 0.9669], ["Co", "4c", 0.4869, 0.25, 0.593], ["Co", "4c", 0.4922, 0.25, 0.2136], ["P", "4c", 0.1136, 0.25, 0.5808], ["P", "4c", 0.3673, 0.25, 0.7696], ["P", "4c", 0.3913, 0.25, 0.3984]], "relaxed_in": "r²SCAN", "starting_structure": "a calculated one from the Materials Project"}, "ground_state": {"method": "r²SCAN", "program": "our DFT code", "energy_above_hull_meV_per_atom": 0}, "notes_on_the_results": {"notes": ["By their coarse meshes of k-points, the list's energies can be several meV off.", "The magnetic order is undecided, since the lowest states are too close to rank with confidence. One of them has a net moment of 1.0 μB per formula unit, and the values are for another. Spins are parallel out to 2.55 Å, and opposed in all of the Co4–Co4 pairs at 2.63 Å and in none of the Co4–Co5 pairs at 2.68 Å. That leaves out the Co atoms with smaller moments. The spins form (001) layers 1.6 to 1.9 Å apart, three up and three down.", "This is the lowest state found from 62 collinear starts. The list's distances and energies, per magnetic atom, are from rougher runs with fewer k-points, on the structure relaxed from parallel spins. The order that ends lowest has all of Co3–Co3 at 2.48 Å, all of Co4–Co4 at 2.65 Å, all of Co2–Co3 at 3.45 Å and none of Co1–Co4 at 4.06 Å opposed. With the two compared states relaxed and with the full k-points, this state lies 3.7 meV per magnetic atom below parallel spins. The list leaves out further states, from +4.4 up. The atoms that count as magnetic here are 3/5 of the Co."]}}